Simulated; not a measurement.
{"formula": "Cs2MoI4Cl2", "space_group": "P-1", "property": "effective masses", "method": {"name": "r²SCAN+U+rVV10 without spin–orbit coupling or phonons, as the bare bands' conductivity masses, averaged over each edge's carriers at 300 K", "program": "The DFT code and BoltzTraP2 26.3.1", "known_error": "We have no test on magnets, whose masses depend strongly on the functional and the U."}, "notes": ["A carrier's mass is the harmonic mean over directions.", "The distance to the next band is the least at one k-point, among the states within 0.1 eV of the edge.", "A density-of-states mass is that of one band with both spins which would hold as many carriers.", "Spin–orbit coupling on its heavy atoms can change the masses markedly.", "The moments are held in their order, which a real crystal may have lost at 300 K. Another order, even of nearly the same energy, can halve or double a heavy mass.", "These masses can depend strongly on the U, and with the same U two codes differed by a quarter in one of our tests. Real carriers in such a crystal may hop as small polarons, which are left out.", "Coordinates of k are in the reciprocal axes of the conventional cell.", "The remaining notes are on the crystal's structure and ground state.", "r²SCAN+U+rVV10 can choose the wrong magnetic order, or give one to a crystal that really has none.", "With a U, an order of the d orbitals can distort a crystal far more than it really does."], "caution": "Some of these results are doubtful; see the notes after them.", "values": {"electron_mass_mₑ": 1.2, "electron_masses_by_direction_mₑ": {"at 13° from [1−10]": 0.55, "at 22° from [110]": 1.6, "at 12° from the normal to the ab plane": 13}, "electron_density_of_states_mass_mₑ": 1.4, "effective_density_of_conduction_states_at_300_K_per_cm3": 4e+19, "conduction_bottom_at": "zone-boundary point k = (0, 0, 0.5)", "distance_to_the_next_conduction_band_of_its_spin_eV": 2.07, "distance_to_the_conduction_bottom_of_the_other_spin_eV": 2.99, "hole_mass_mₑ": 1.5, "hole_masses_by_direction_mₑ": {"at 21° from [1−10]": 0.6, "at 13° from c": 4.3, "at 24° from [11−1]": 10}, "hole_density_of_states_mass_mₑ": 3.7, "effective_density_of_valence_states_at_300_K_per_cm3": 1.8e+20, "valence_top_at": "near k = (0.18, 0.4, 0.52)", "distance_to_the_next_valence_band_of_its_spin_eV": 0.21, "distance_to_the_valence_top_of_the_other_spin_eV": 0.06}, "structure": {"cell": {"a": 6.362, "b": 7.386, "c": 7.797, "alpha": 70.47, "beta": 82.85, "gamma": 81.53}, "sites": [["Cs", "2i", 0.2508, 0.2726, 0.3962], ["Mo", "1a", 0, 0, 0], ["I", "2i", 0.1918, 0.3501, 0.9004], ["I", "2i", 0.2788, 0.8122, 0.2798], ["Cl", "2i", 0.2389, 0.8798, 0.7789]], "relaxed_in": "r²SCAN+U+rVV10 (U = 2.7 eV on Mo)", "starting_structure": "a calculated one from the Alexandria database"}, "ground_state": {"method": "r²SCAN+U+rVV10", "program": "dft", "energy_above_hull_meV_per_atom": 92, "magnetic_order": "ferromagnetic", "kind_of_order_is_decided_in_this_method": false}, "notes_on_the_results": {"notes": ["HSE06 puts the valence top at zone-boundary point k = (0.5, 0, 0.5), so the holes' masses may differ from these.", "The remaining notes are on the crystal's structure and ground state.", "The crystal's relaxation began in space group C2/m with 9 atoms in the primitive cell, and didn't keep that symmetry.", "The magnetic order is undecided, since the lowest states are too close to rank with confidence.", "The gap depends on the order: in r²SCAN+U+rVV10 and on the same k-points, another state, with opposed spins and no net moment, has a gap that is 0.08 eV wider.", "The gap in r²SCAN+U+rVV10 may be too narrow, but a U on Mo or W can also open a gap in a crystal that is really a metal."]}, "run_times": {"this_property": ["r²SCAN+U+rVV10 single point with band energies, 6 runs (9 atoms, 120 k-points, spin-polarised): from 11 s (bands at 1 k-point) to 90 s (bands at 308 k-points) on 16 vCPUs, summing to 4.9 min.", "BoltzTraP2, band interpolation and Boltzmann transport (9 atoms, 6 bands, 618 irreducible k-points): 10 s on 4 vCPUs (Intel Xeon).", "Together these used 80 vCPU-minutes."]}}